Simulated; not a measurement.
{"molecule": "GaH2Ph", "what": "The cross section and rate for the ionisation of dihydrido(phenyl)gallium by electrons, with its polarisability, in the gas", "formula": "C6H7Ga", "ligands": {"Ph": "phenyl"}, "about": "Each species is calculated as one molecule in vacuum, in its lowest form found. Molecules are chosen to fill series, and some have never been made.", "series": ["The ions of MH2Ph, in the gas", "The ions of GaPhX2, in the gas", "The ions of GaH2X, in the gas"], "method": {"structure": "The lowest form found of the neutral, a singlet, from starts that the learned potential OrbMol-v2 proposed. It was relaxed in ωB97X-D3(BJ), in PySCF.", "cross_section": "The binary-encounter-Bethe (BEB) model of Kim and Rudd (Phys. Rev. A 50, 3954), a formula with no fitted constant, on the binding and kinetic energies of Hartree–Fock orbitals from PySCF 2.15.1. Those are in def2-TZVP. The level with the largest share (100%) of the orbital that ωB97X-D3(BJ)'s ion lacks is moved to ωB97M-V's vertical ionisation energy, as is any that lies above that, and the others keep Hartree–Fock's energies, which are often too deep. The rates depend strongly on those levels, so they're rougher than the peak. It's the total over all the ions that a collision gives, but leaves out excitation followed by autoionisation. Orbitals of like energies are listed together. Atoms beyond Ne have that basis uncontracted, and SBKJC core potentials, after Huo and Kim (Chem. Phys. Lett. 319, 576). Ionisation from those cores is left out.", "on_G₀W₀'s_levels": "The same sum, on ωB97X-D3(BJ)'s orbitals in that basis, with their binding energies from PySCF's G₀W₀ (density-fitted, by analytic continuation), and with no level moved. Each estimates a band of the photoelectron spectrum, without spin–orbit coupling, though beyond about 20 eV a real band often breaks up into satellites. Levels that DFT puts deeper than 40 eV only keep DFT's energies, and are marked so. A level's make-up is Löwdin's, in the free atoms' orbitals.", "dipole_and_polarisability": "ωB97M-V without its VV10 term, in PySCF, with all electrons in x2c-TZVPPall and diffuse functions. The polarisability is the electronic part alone, from the dipole in small static fields."}, "checks_against_measurements": ["On 13 measured peak cross sections of main-group molecules (etchants, CO2 and halides of Si, Ga, Ge and Sn), BEB on Hartree–Fock's levels is off by a mean of 1.54 Å² (20.6%), and it misses the limits that were set beforehand (20% in values, 50% in their differences, and 85% of those with the right sign). Its mean signed error is -9.8%, and its largest is 3.71 Å². Its differences between related molecules are 38% off, and 10 of the 11 that are clearly not zero have the right sign. On those 13, BEB on G₀W₀'s levels is off by 22.7%, and misses the limits too. On 7 more (alcohols, oxides of nitrogen and C2H2), which are too few to judge, the two are off by 12.5% and 20.6%, or 16.1% and 19.5% with a rough value for SiMe4.", "The rates, and the cross sections away from the peak, aren't checked.", "On 240 measured photoelectron bands up to 20 eV, of 50 small closed-shell molecules with no metal (matched in order), G₀W₀ is off by a mean of 0.24 eV (1.6%) and at most 1.0 eV, which passes the limit of 3% that was set beforehand. On 58 measured first bands of closed shells, many with heavy atoms, G₀W₀ is off by a mean of 0.15 eV (1.3%) and at most 0.5 eV, which passes the limit of 3% that was set beforehand. Radicals' aren't checked.", "On 16 measured polarisabilities (of hydrides, halides, three metallocenes and OsO4), ωB97M-V is off by a mean of 0.31 Å³ (3.6%), which passes the limit of 6% that was set beforehand, as do its trends. It had no case like this one, so this counts as unchecked."], "vertical_ionisation_energy_eV": {"ωB97M-V": 9.22, "PBE0-D3(BJ)": 9.19, "r²SCAN-D4": 9.15, "B2GP-PLYP-D3(BJ)": 9.28, "CCSD(T)": 9.36}, "Hartree–Fock_orbitals_[binding_eV,kinetic_eV,electrons]": [[9.2, 27.6, 4, "moved to the ionisation energy"], [11.1, 37.2, 2], [11.5, 21.5, 2], [13.4, 37.4, 2], [13.6, 23.6, 2], [14.4, 31.7, 2], [15.9, 32.2, 2], [16.2, 25.5, 2], [16.9, 39.5, 2], [17.2, 33.5, 2], [19.1, 25.5, 2], [22.2, 39.6, 4], [27.5, 44.0, 4], [31.1, 77.2, 2], [31.7, 342.2, 10], [122.9, 166.8, 6], [178.9, 88.6, 2], [305.8, 435.9, 12]], "BEB_cross_section_Å²": {"10 eV": 0.272, "12 eV": 1.13, "15 eV": 2.93, "20 eV": 6.32, "30 eV": 11.3, "50 eV": 15.3, "70 eV": 16.1, "100 eV": 15.7, "200 eV": 12.5, "500 eV": 7.47, "1000 eV": 4.61}, "its_peak": {"eV": 73, "Å²": 16.1}, "BEB_rate_coefficient_for_Maxwellian_electrons_m³_per_s": {"kT = 2 eV": {"value": 5.6e-16, "with_the_methods'_highest_and_lowest_ionisation_energies": [5.3e-16, 5.8e-16]}, "kT = 3 eV": {"value": 4.1e-15, "with_the_methods'_highest_and_lowest_ionisation_energies": [3.9e-15, 4.2e-15]}, "kT = 5 eV": {"value": 2.4e-14, "with_the_methods'_highest_and_lowest_ionisation_energies": [2.3e-14, 2.4e-14]}, "kT = 10 eV": {"value": 1.2e-13, "with_the_methods'_highest_and_lowest_ionisation_energies": [1.1e-13, 1.2e-13]}}, "on_G₀W₀'s_levels": {"G₀W₀_levels_[binding_eV,kinetic_eV,electrons,make-up]": [[9.3, 29.8, 4, "97% C 2p"], [10.2, 39.4, 2, "55% C 2p, 21% H 1s"], [11.0, 24.1, 2, "61% H 1s, 34% Ga 4p"], [12.2, 38.1, 2, "69% C 2p, 29% H 1s"], [12.6, 25.3, 2, "94% C 2p"], [13.3, 34.4, 2, "56% C 2p, 31% H 1s"], [14.5, 33.1, 2, "72% C 2p, 25% H 1s"], [15.0, 29.1, 2, "44% C 2p, 32% H 1s"], [15.0, 39.8, 2, "95% C 2p"], [15.6, 31.6, 2, "36% H 1s, 28% C 2p"], [17.3, 25.9, 2, "60% C 2p, 25% H 1s"], [19.5, 40.9, 4, "52% C 2p, 30% C 2s"], [23.3, 64.4, 2, "55% C 2s, 27% C 2p"], [23.6, 45.5, 2, "59% C 2s, 27% C 2p"], [26.0, 346.2, 10, "98% Ga 3d"], [26.3, 42.3, 2, "71% C 2s"], [105.1, 165.7, 6, "100% Ga 3p", "DFT's"], [155.9, 87.9, 2, "99% Ga 3s", "DFT's"], [279.8, 435.4, 12, "99% C 1s", "DFT's"]], "BEB_cross_section_Å²": {"10 eV": 0.226, "12 eV": 1.22, "15 eV": 3.35, "20 eV": 7.33, "30 eV": 12.9, "50 eV": 17.3, "70 eV": 18.1, "100 eV": 17.5, "200 eV": 13.9, "500 eV": 8.31, "1000 eV": 5.12}, "its_peak": {"eV": 71, "Å²": 18.1}, "BEB_rate_coefficient_for_Maxwellian_electrons_m³_per_s": {"kT = 2 eV": 6.2e-16, "kT = 3 eV": 4.6e-15, "kT = 5 eV": 2.7e-14, "kT = 10 eV": 1.3e-13}, "agreement": "Its first level, at 9.29 eV, is 1% above ωB97M-V's vertical ionisation energy. Its peak is 12% above that on Hartree–Fock's levels, and its rate at kT = 3 eV is 13% above theirs."}, "in_ωB97M-V": {"dipole_moment_D": 0.93, "mean_polarisability_Å³": 15.1}, "atoms_in_ωB97X-D3(BJ)_Å": "Ga 0.000 0.000 0.000; H -1.538 0.243 0.200; H 0.584 -0.427 -1.393; C 2.591 0.017 1.371; C 3.460 0.181 2.452; C 2.957 0.569 3.696; C 1.586 0.788 3.858; C 0.723 0.619 2.773; C 1.208 0.232 1.511; H 2.999 -0.284 0.400; H 4.533 0.009 2.325; H 3.635 0.700 4.544; H 1.192 1.090 4.832; H -0.349 0.794 2.913", "run_times": ["ωB97X-D3(BJ) relaxations of a neutral species, with its vibrations, and its single points in four functionals and with spin–orbit coupling, and its ions at that structure, its Hartree–Fock orbitals and its dipole in small fields, in PySCF (14 atoms): 468 s on 8 vCPUs (AMD EPYC).", "ωB97X-D3(BJ) single points of a neutral and its cation, with the neutral's Hartree–Fock orbitals and G0W0 levels, in PySCF (14 atoms): 108 s on 4 vCPUs (Intel Xeon)."]}